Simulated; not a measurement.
{"reaction": "HfCp(NMe2)3 + NH3 → Hf(NH2)(NMe2)3 + CpH", "what": "Exchange of Cp in (cyclopentadienyl)tris(dimethylamido)hafnium with NH3, in the gas", "ligands": {"Cp": "cyclopentadienyl", "NMe2": "dimethylamido", "NH2": "amido"}, "about": "Each species is calculated as one uncharged molecule in vacuum, in its lowest form found, whatever its form in a real solid, liquid or vapour. Molecules are chosen to fill series, and some have never been made.", "series": ["Exchange of Cp in MCp(NMe2)3 with NH3, in the gas", "Exchange of Cp in HfCp(NMe2)3 with a co-reactant, in the gas"], "method": {"program": "The DFT code, in Gaussian basis sets, with all electrons and scalar relativity (X2C).", "structures": "Shapes, conformers and spins were searched with the learned potential OrbMol-v2. The lowest few of each spin were then relaxed in PBE0-D3(BJ), which also gave the harmonic vibrations. That used x2c-TZVPPall on C and H, and the energies' basis on other atoms.", "energies": "Single points on those structures, each with a search for lower electronic states, in x2c-TZVPPall (quadruple zeta from K on) with added diffuse functions, and with no counterpoise correction. Open shells are unrestricted, and so is a singlet where that lowers it. Each species has the spin that is lowest in ωB97M-V, which is the main method. ωB97M(2) is a double hybrid.", "CCSD(T)": "On restricted Hartree–Fock orbitals, in x2c-TZVPPall, plus MP2's change on going to x2c-QZVPPall with added diffuse functions. Hf to Hg instead have cc-pwCVTZ-PP and cc-pwCVQZ-PP, with core potentials. The valence is correlated, with any shells just under it, and the rest is frozen. It isn't extrapolated to a complete basis.", "thermal_terms": "An ideal gas at 1 bar, of rigid rotors with PBE0-D3(BJ)'s unscaled harmonic vibrations. The entropy of modes under about 100 cm⁻¹ is damped by Grimme's formula. Only one conformer counts, so entropies and free energies of floppy molecules are rough. All the methods share these terms, and the spin–orbit shift.", "charges_and_bond_orders": "Intrinsic charges and spin populations come from the DFT code's own form of intrinsic atomic orbitals, and bond orders are Wiberg–Mayer indices in similar orbitals.", "spin_orbit_coupling": "Its shift is that of self-consistent two-component PBE0, in a triple-zeta basis with spin–orbit core potentials on heavy atoms. A light degenerate radical has its first-order lowering instead, and a free F, Cl or Br atom has its hydride's shift plus that lowering (an atom's from the DFT code's built-in PBE atom)."}, "check_against_measurements": "This reaction counts as unchecked, as the check had too few cases like it. On 30 measured exchange enthalpies (nearly all the mean, per ligand, of replacing all of a centre's halides, methyls or hydrides with HF or water), ωB97M-V is off by a mean of 5 kJ/mol (11%), and passes the marks that were set beforehand.", "check_of_the_search": "Of 139 random reactions that were searched again, with 2.5 times the effort and other random starts, 0 of 263 species and 2 of 32 saddles came out over 4 kJ/mol lower. The largest fall in a barrier was 41 kJ/mol (13%). The reaction enthalpies moved by a mean of 0.1 kJ/mol (0.04%). That leaves out 1 whose repeat hadn't ended.", "products_less_reactants": {"enthalpy_at_298_K_kJ_per_mol": {"ωB97M-V": 86.8, "PBE0-D3(BJ)": 82.6, "r²SCAN-D4": 79.3, "ωB97M(2)": 96.4, "CCSD(T)": 84.3}, "agreement": "The 5 values agree on its sign. They span 17 kJ/mol, or 20% of ωB97M-V's.", "its_parts_kJ_per_mol": {"ωB97M-V electronic energy": 93.9, "spin–orbit shift": -0.4, "PBE0-D3(BJ) zero-point energy": -6.0, "heating to 298 K": -0.6}, "PBE0-D3(BJ)_entropy_at_298_K_J_per_mol_K": 56, "ωB97M-V_Gibbs_energy_at_1_bar_kJ_per_mol": {"298 K": 70, "500 K": 59, "700 K": 48}, "D3(BJ)_dispersion's_part_of_PBE0's_value_kJ_per_mol": 19.1}, "barrier": {"path": "One step, in the reactant's spin, in which one molecule of the co-reactant binds to the centre, and passes a hydrogen to the leaving ligand's donor atom. No other mechanism was searched, and one may be faster. Any complex of the two reactants isn't calculated here. Where a Lewis acid meets a base such as NH3 or H2O, the barrier from their complex can be higher by 100 kJ/mol or more.", "search": "It's the lowest found in 40 tries with the learned potential OrbMol-v2, refined in PBE0-D3(BJ). Only the potential's own saddle, which lies close by, was followed downhill to both sides.", "check_against_measurements": "This kind of step is unchecked, as the check had no such case. A check on 9 measured activation energies (of β-hydride elimination from alkyls of B, Al and Ga, and of the decay of SiH4, Si2H6 and GeH4) missed its marks, as only 5 gave a saddle in PBE0. With ωB97M-V added for such saddles, 9 of the same cases give one, and ωB97M-V is off by a mean of 10 kJ/mol (6.3%), and most on Si2H6, whose saddle lies under its products. Its changes between like molecules are 83% off, and too few are clear for a verdict.", "from_the_separate_reactants_to_the_saddle_without_tunnelling": {"enthalpy_at_298_K_kJ_per_mol": {"ωB97M-V": 128.9, "PBE0-D3(BJ)": 108.4, "r²SCAN-D4": 102.1, "ωB97M(2)": 136.1, "CCSD(T)": 129.2}, "agreement": "The 5 values agree on its sign. They span 34 kJ/mol, or 26% of ωB97M-V's.", "its_parts_kJ_per_mol": {"ωB97M-V electronic energy": 141.7, "spin–orbit shift": -0.3, "PBE0-D3(BJ) zero-point energy": -9.1, "heating to 298 K": -3.4}, "PBE0-D3(BJ)_entropy_at_298_K_J_per_mol_K": -148, "ωB97M-V_Gibbs_energy_at_1_bar_kJ_per_mol": {"298 K": 173, "500 K": 204, "700 K": 235}, "D3(BJ)_dispersion's_part_of_PBE0's_value_kJ_per_mol": -14.2}, "saddle_in_PBE0-D3(BJ)": {"imaginary_wavenumber_cm⁻¹": 818, "breaking": [{"bond": "N–H", "length_Å": 1.493, "order": 0.31}, {"bond": "Hf–C", "length_Å": 3.887, "order": 0.03}], "forming": [{"bond": "C–H", "length_Å": 1.283, "order": 0.5}, {"bond": "Hf–N", "length_Å": 2.157, "order": 0.71}], "moving_hydrogen's_intrinsic_charge_e": 0.26, "centre's_intrinsic_charge_e": 1.39, "atoms_Å": "Hf 0.000 0.000 0.000; C 2.246 2.576 -1.851; C 2.887 1.879 -0.759; C 2.807 0.530 -1.004; C 2.250 0.341 -2.318; C 1.973 1.567 -2.856; H 2.441 3.616 -2.087; H 3.272 2.352 0.134; H 3.160 -0.260 -0.355; H 2.090 -0.616 -2.791; H 1.523 1.756 -3.820; C 0.592 -1.663 2.441; N 1.040 -0.525 1.673; C 2.141 0.137 2.321; H 1.383 -2.422 2.538; H 0.292 -1.375 3.459; H -0.272 -2.139 1.971; H 2.450 1.023 1.765; H 1.876 0.456 3.340; H 3.019 -0.520 2.410; C -0.744 -1.198 -2.607; N -0.147 -1.504 -1.335; C 0.246 -2.881 -1.218; H -1.018 -0.138 -2.670; H -0.060 -1.395 -3.446; H -1.661 -1.780 -2.782; H 0.994 -3.157 -1.976; H 0.686 -3.075 -0.237; H -0.609 -3.562 -1.344; C -2.252 0.673 1.851; N -1.882 -0.183 0.752; C -2.968 -1.040 0.362; H -2.598 0.092 2.720; H -1.402 1.273 2.190; H -3.061 1.370 1.583; H -2.662 -1.697 -0.453; H -3.846 -0.467 0.026; H -3.305 -1.673 1.197; N -0.150 2.070 -0.590; H 1.086 2.500 -1.309; H -0.938 2.307 -1.183; H -0.184 2.736 0.176"}}, "rates": {"method": "Transition-state theory for this one path, with no tunnelling or recrossing, for a free precursor molecule in 100 Pa of the co-reactant. It's capped where the step or its reverse would outrun the collisions of hard spheres 5 Å across. Where the two bind by over about 90 kJ/mol, most of the precursor can be held as their complex, and reacts more slowly than this. It's the forward rate alone, in the high-pressure limit, so a small molecule at a reactor's pressure can be far slower, and a surface far faster. The rates aren't checked against measurements, and an error of 10 kJ/mol changes one 8-fold at 300 °C. The methods share their entropies, whose error can be tenfold too, and isn't in the spread.", "200 °C": {"log10_of_the_rate_per_s": {"ωB97M-V": -12.1, "PBE0-D3(BJ)": -9.8, "r²SCAN-D4": -9.1, "ωB97M(2)": -12.9, "CCSD(T)": -12.1}, "spread_across_methods_in_powers_of_ten": 3.7, "in_ωB97M-V": {"set_by": "the saddle", "ΔH_kJ_per_mol": 130, "log10_of_the_prefactor_of_exp(−ΔH/RT)_per_s": 2.2}}, "300 °C": {"log10_of_the_rate_per_s": {"ωB97M-V": -9.6, "PBE0-D3(BJ)": -7.7, "r²SCAN-D4": -7.1, "ωB97M(2)": -10.2, "CCSD(T)": -9.6}, "spread_across_methods_in_powers_of_ten": 3.1, "in_ωB97M-V": {"set_by": "the saddle", "ΔH_kJ_per_mol": 131, "log10_of_the_prefactor_of_exp(−ΔH/RT)_per_s": 2.4}}, "400 °C": {"log10_of_the_rate_per_s": {"ωB97M-V": -7.8, "PBE0-D3(BJ)": -6.2, "r²SCAN-D4": -5.7, "ωB97M(2)": -8.4, "CCSD(T)": -7.8}, "spread_across_methods_in_powers_of_ten": 2.6, "in_ωB97M-V": {"set_by": "the saddle", "ΔH_kJ_per_mol": 132, "log10_of_the_prefactor_of_exp(−ΔH/RT)_per_s": 2.5}}}, "species": [{"species": "HfCp(NMe2)3", "name": "(cyclopentadienyl)tris(dimethylamido)hafnium", "formula": "C11H23HfN3", "spin": "singlet", "starts_relaxed": {"by the learned potential": 44, "by DFT, until clearly higher": 1}, "in_PBE0-D3(BJ)": {"bonds_to_the_centre": [{"ligand": "Cp", "count": 1, "binds": "by 5 of its 5 possible donor atoms", "distances_Å": {"Hf–C": [2.515, 2.531, 2.541, 2.555, 2.555]}, "sum_of_those_bonds'_orders": 1.02, "ligand's_intrinsic_charge_e": -0.39}, {"ligand": "NMe2", "count": 3, "distances_Å": {"Hf–N": 2.044}, "bond_order": 0.98, "relaxed_force_constant_N_per_m": 293, "ligand's_intrinsic_charge_e": -0.31}], "angles_degrees": {"Cp–Hf–N": [112, 116, 118], "N–Hf–N": [102, 103, 105]}, "centre's_charge_e": {"intrinsic": 1.34, "Bader": 2.39}, "dipole_moment_D": 0.19, "highest_filled_level_eV": -5.57, "orbital_gap_eV": 5.29, "zero_point_energy_kJ_per_mol": 862.3, "entropy_at_298_K_J_per_mol_K": 610, "strongest_harmonic_infrared_bands_[cm⁻¹,km/mol]": [[992, 345], [1286, 141], [2955, 401], [2964, 403], [2994, 210]], "atoms_Å": "Hf 0.000 0.000 0.000; C 1.591 1.993 -0.160; C 2.215 0.937 -0.863; C 1.432 0.645 -1.997; C 0.316 1.507 -1.988; C 0.419 2.345 -0.854; H 1.942 2.438 0.759; H 3.131 0.439 -0.586; H 1.637 -0.121 -2.729; H -0.480 1.530 -2.718; H -0.286 3.110 -0.569; C -0.023 -1.059 2.782; N 0.843 -0.414 1.815; C 2.146 -0.202 2.388; H 0.371 -2.041 3.083; H -0.124 -0.457 3.697; H -1.024 -1.212 2.374; H 2.816 0.292 1.687; H 2.092 0.417 3.296; H 2.616 -1.153 2.682; C -0.749 -1.980 -2.220; N -0.263 -1.824 -0.874; C 0.081 -3.098 -0.294; H -1.024 -1.017 -2.659; H 0.000 -2.445 -2.880; H -1.646 -2.616 -2.254; H 0.857 -3.615 -0.878; H 0.458 -2.973 0.722; H -0.790 -3.770 -0.252; C -2.194 1.663 1.295; N -1.924 0.501 0.488; C -3.140 -0.133 0.053; H -2.802 1.408 2.176; H -1.268 2.110 1.667; H -2.741 2.442 0.741; H -2.921 -1.028 -0.531; H -3.758 0.536 -0.567; H -3.764 -0.437 0.908"}}, {"species": "NH3", "name": "ammonia", "formula": "H3N", "smiles": "N", "spin": "singlet"}, {"species": "Hf(NH2)(NMe2)3", "name": "amidotris(dimethylamido)hafnium", "formula": "C6H20HfN4", "spin": "singlet", "starts_relaxed": {"by the learned potential": 32, "by DFT, until clearly higher": 2}, "in_PBE0-D3(BJ)": {"bonds_to_the_centre": [{"ligand": "NH2", "count": 1, "distances_Å": {"Hf–N": 2.049}, "bond_order": 0.98, "relaxed_force_constant_N_per_m": 287, "ligand's_intrinsic_charge_e": -0.39}, {"ligand": "NMe2", "count": 3, "distances_Å": {"Hf–N": 2.031}, "bond_order": 0.95, "relaxed_force_constant_N_per_m": 286, "ligand's_intrinsic_charge_e": -0.34}], "angles_degrees": {"N–Hf–N": [108, 109, 110, 112]}, "centre's_charge_e": {"intrinsic": 1.39, "Bader": 2.46}, "dipole_moment_D": 0.41, "highest_filled_level_eV": -5.83, "orbital_gap_eV": 5.49, "zero_point_energy_kJ_per_mol": 703.1, "entropy_at_298_K_J_per_mol_K": 585, "strongest_harmonic_infrared_bands_[cm⁻¹,km/mol]": [[419, 145], [988, 359], [1293, 157], [2964, 642], [2998, 302]], "atoms_Å": "Hf 0.000 0.000 0.000; N 1.596 -1.255 -0.277; H 1.578 -2.192 -0.654; H 2.544 -1.059 0.012; C -2.109 -2.021 -0.441; N -1.691 -1.010 0.498; C -2.550 -0.932 1.648; H -2.094 -3.030 -0.002; H -1.449 -2.041 -1.318; H -3.126 -1.839 -0.816; H -3.585 -0.688 1.366; H -2.584 -1.882 2.201; H -2.204 -0.157 2.335; C 0.799 0.767 2.734; N 0.468 1.335 1.448; C 0.536 2.772 1.443; H 1.817 1.033 3.052; H 0.109 1.103 3.522; H 0.748 -0.328 2.705; H 0.283 3.161 0.456; H 1.543 3.132 1.701; H -0.160 3.214 2.170; C 0.637 1.436 -2.643; N -0.386 1.043 -1.706; C -1.700 1.427 -2.157; H 0.470 0.995 -3.638; H 0.671 2.527 -2.775; H 1.623 1.110 -2.305; H -1.789 2.518 -2.267; H -1.941 0.984 -3.135; H -2.464 1.102 -1.447"}}, {"species": "CpH", "name": "cyclopentadiene", "formula": "C5H6", "smiles": "C1=CCC=C1", "spin": "singlet"}], "run_times": ["search over shapes, conformers and spins, with the learned potential OrbMol-v2, 4 runs (4 to 38 atoms): 11 to 651 s each on 4 vCPUs (AMD EPYC, Intel Xeon).", "PBE0-D3(BJ) relaxations and vibrations, in the DFT code, 2 runs (31 to 38 atoms): 446 to 470 s each on 16 vCPUs (AMD EPYC).", "single points in four functionals, with PBE0's charges and bond orders, in the DFT code, 3 runs (31 to 42 atoms): 144 to 284 s each on 16 vCPUs (AMD EPYC).", "PBE0-D3(BJ) relaxations and vibrations, in the DFT code, 2 runs (4 to 11 atoms): 7 to 23 s each on 4 vCPUs (AMD EPYC).", "single points in four functionals, with PBE0's charges and bond orders, in the DFT code, 2 runs (4 to 11 atoms): 15 to 40 s each on 4 vCPUs (AMD EPYC).", "PBE0 single points without and with spin–orbit coupling, in the DFT code, 3 runs (31 to 42 atoms): 11 to 23 s each on 16 vCPUs (AMD EPYC).", "CCSD(T) in a triple-zeta basis, and MP2 in a quadruple-zeta one, in the DFT code, 3 runs (31 to 42 atoms): 63 to 198 s each on one H200.", "PBE0 single points without and with spin–orbit coupling, in the DFT code, 2 runs (4 to 11 atoms): 3 to 6 s each on 4 vCPUs (AMD EPYC).", "CCSD(T) in a triple-zeta basis, and MP2 in a quadruple-zeta one, in the DFT code (4 atoms): 3 s on 4 vCPUs (AMD EPYC).", "CCSD(T) in a triple-zeta basis, and MP2 in a quadruple-zeta one, in the DFT code (11 atoms): 24 s on 8 vCPUs (AMD EPYC).", "search for the saddle point, with the learned potential OrbMol-v2 (42 atoms): 1,297 s on 4 vCPUs (Intel Xeon).", "PBE0-D3(BJ) saddle search and vibrations, in the DFT code (42 atoms): 456 s on 16 vCPUs (AMD EPYC)."]}